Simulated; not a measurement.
{"formula": "NbNi9Sn2", "space_group": "P4/mmm", "property": "electric field gradients and quadrupole couplings", "method": {"name": "r²SCAN", "program": "our DFT code", "known_error": "In our tests on 74 crystals, 83 quadrupole couplings of various elements lay typically 10% from the measured ones, and within 25% four times in five, though small ones can be far off."}, "notes": ["The gradients are for atoms at rest. Vzz is the tensor's principal value of largest size. A coupling is the size of eQVzz/h, for the isotope's tabulated quadrupole moment Q (Stone, IAEA, INDC(NDS)-0833, 2021). A site's number counts its element's sites in the structure's order.", "Spin–orbit coupling is left out, which can move the gradients at and beside Sn. In our tests it moved some heavy elements' by next to nothing, and Bi's in Bi₂Se₃ by over half.", "The gradient at Ni1, Ni2, Ni3 and Ni4 is less sure than the known error says. In our repeats of gradients over 0.3 × 10²¹ V/m² that passed our other checks, our DFT code's and VASP's sizes differed by over a quarter at 17 of 48 sites of Ni and 12 of 44 of Ir, against 4% of all others."], "caution": "Some of these results are doubtful; see the notes after them.", "structure": {"cell": {"a": 3.679, "c": 10.972}, "sites": [["Nb", "1a", 0, 0, 0], ["Ni", "1c", 0.5, 0.5, 0], ["Ni", "2e", 0, 0.5, 0.5], ["Ni", "2h", 0.5, 0.5, 0.3305], ["Ni", "4i", 0, 0.5, 0.1601], ["Sn", "2g", 0, 0, 0.3329]], "relaxed_in": "r²SCAN", "starting_structure": "a calculated one, made by putting other elements into a structure from the Materials Project or the Crystallography Open Database and relaxing it with the learned potential PET-OMat"}, "values": {"sites": {"Nb": {"Vzz_1e21_V_per_m2": 2.52, "asymmetry": 0.0, "Vzz_axis": "along c", "isotope": "93Nb", "quadrupole_coupling_size_MHz": 19.5, "highest_NQR_line_MHz": 3.25}, "Ni1": {"Vzz_1e21_V_per_m2": -4.25, "asymmetry": 0.0, "isotope": "61Ni", "quadrupole_coupling_size_MHz": 16.7, "highest_NQR_line_MHz": 8.33}, "Ni2": {"Vzz_1e21_V_per_m2": -3.65, "asymmetry": 0.16, "isotope": "61Ni", "quadrupole_coupling_size_MHz": 14.3, "highest_NQR_line_MHz": 7.19}, "Ni3": {"Vzz_1e21_V_per_m2": -3.56, "asymmetry": 0.0, "isotope": "61Ni", "quadrupole_coupling_size_MHz": 13.9, "highest_NQR_line_MHz": 6.97}, "Ni4": {"Vzz_1e21_V_per_m2": -3.77, "asymmetry": 0.38, "isotope": "61Ni", "quadrupole_coupling_size_MHz": 14.8, "highest_NQR_line_MHz": 7.57}, "Sn": {"Vzz_1e21_V_per_m2": 1.09, "asymmetry": 0.0}}}, "ground_state": {"method": "r²SCAN", "program": "our DFT code", "energy_above_hull_meV_per_atom": 1, "magnetic_order": "none"}, "notes_on_the_results": {"notes": ["By Löwdin's projections, Nb's d orbitals hold 4.41 electrons, and dxy + dx²−y² − (dxz + dyz)/2 − dz² is +0.06, with z along the axis of Vzz. These counts move charge from anions to cations, so they compare only between sites with like neighbours, and to about 0.03 electron. A positive imbalance makes Vzz more positive, but uneven p orbitals, which aren't counted, often outweigh it.", "At Ni1, Ni2, Ni3, Ni4 and Sn, a coarser mesh of k-points may change the gradient by up to a quarter, or by 0.04 × 10²¹ V/m² where it is small."]}, "run_times": {"this_property": ["Our DFT code, r²SCAN single point with electric field gradients (12 atoms, 1,152 k-points): 23 s on 16 vCPUs (AMD EPYC).", "Our DFT code, r²SCAN single point with electric field gradients (12 atoms, 588 k-points): 44 s on 4 vCPUs (AMD EPYC).", "Our DFT code, r²SCAN single point (12 atoms, 588 k-points): 66 s on 4 vCPUs (AMD EPYC).", "Together these used 13 vCPU-minutes."]}}